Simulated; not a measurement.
{"formula": "PtO2", "space_group": "P6_3mc", "property": "effective masses", "method": {"name": "r²SCAN+rVV10 without spin–orbit coupling or phonons, as the bare bands' conductivity masses, averaged over each edge's carriers at 300 K", "program": "The DFT code and BoltzTraP2 26.3.1"}, "notes": ["A carrier's mass is the harmonic mean over directions.", "The distance to the next band is the least at one k-point, among the states within 0.1 eV of the edge.", "Spin–orbit coupling on its heavy atoms can change the masses markedly.", "Coordinates of k are in the reciprocal axes of the conventional cell.", "The remaining notes are on the crystal's structure and ground state.", "In our tests on compounds of Rh, Ir, Pd, Pt or Au with oxygen or a halogen, the gap in r²SCAN+rVV10 was typically 30 to 50% narrower than HSE06's, which may itself be too wide."], "caution": "Some of these results are doubtful; see the notes after them.", "values": {"electron_mass_mₑ": 0.99, "electron_masses_by_direction_mₑ": {"in the ab plane": 0.88, "along c": 1.3}, "electron_density_of_states_mass_mₑ": 3.4, "effective_density_of_conduction_states_at_300_K_per_cm3": 1.6e+20, "conduction_bottom_at": "near k = (0.34, 0, 0)", "distance_to_the_next_conduction_band_eV": 0.56, "hole_mass_mₑ": 4.1, "hole_masses_by_direction_mₑ": {"in the ab plane": 4.0, "along c": 4.4}, "hole_density_of_states_mass_mₑ": 9.0, "effective_density_of_valence_states_at_300_K_per_cm3": 6.7e+20, "valence_top_at": "near k = (0.08, 0.03, 0)", "distance_to_the_next_valence_band_eV": 0.02}, "structure": {"cell": {"a": 3.118, "c": 8.246}, "sites": [["Pt", "2b", "1/3", "2/3", 0], ["O", "2a", 0, 0, 0.1133], ["O", "2b", "1/3", "2/3", 0.387]], "relaxed_in": "r²SCAN+rVV10", "starting_structure": "a calculated one from the Materials Project"}, "ground_state": {"method": "r²SCAN+rVV10", "program": "dft", "energy_above_hull_meV_per_atom": 73, "magnetic_order": "none"}, "notes_on_the_results": {"notes": ["The gap of these bands, 1.67 eV, is well under HSE06's with spin–orbit coupling, 3.08, so their edges may be other states than the real ones, or have other shapes.", "The remaining notes are on the crystal's structure and ground state.", "The crystal lies 73 meV per atom above another structure of this formula, a measured one (COD 1530633) in space group Pnnm."], "on_the_method": {"known_error": "We have no test on bands as narrow as its holes', whose masses depend strongly on the functional, and whose real carriers often hop as small polarons."}}, "run_times": {"this_property": ["r²SCAN+rVV10 single point with band energies, 6 runs (6 atoms, 192 k-points): from 4 s (bands at 1 k-point) to 14 s (bands at 275 k-points) on 4 vCPUs (AMD EPYC), summing to 58 s.", "BoltzTraP2, band interpolation and Boltzmann transport (6 atoms, 4 bands, 550 irreducible k-points): 12 s on 4 vCPUs (AMD EPYC).", "Together these used 4.7 vCPU-minutes."]}}